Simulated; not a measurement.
{"formula": "Tl2Sr2NpO6", "space_group": "C2/m", "property": "magnetic ground state among collinear orders", "method": {"name": "r²SCAN", "program": "dft", "known_error": "On compounds of Ce, Yb and the actinides in our tests, it told rightly whether a magnet has a net moment or is an antiferromagnet in 29 of 41, and gave moments to 30 of 43 that have no magnetic order."}, "notes": ["The moments are spins alone, and a site's is that within a sphere whose radius is about 0.4 of its atom's shortest bond.", "A label such as O1 counts that element's sites, in the structure's order.", "The values with spin–orbit coupling rest on a further run, with no atom moved and the spins started along c. All the others leave it out. A small change in an actinide's spin doesn't show that the coupling matters little.", "A partly filled 5f shell has several states in r²SCAN, and a calculation can end in one that is up to 0.1 eV per atom above the lowest, with another gap and another ranking of the magnetic orders.", "The moments on neptunium are the spins alone, without the orbital moment, which opposes the spin and is usually as large or larger. The real moments on neptunium, and their order, may be quite different, or they may vanish.", "r²SCAN puts the filled 5f levels of neptunium too high and the empty ones too low, so the real gap may be much wider than r²SCAN's, as it was by 1.5 to 2 eV in our tests of three dioxides.", "With spin–orbit coupling a gap in r²SCAN is usually too narrow, so it needn't be nearer the real one than the gap without."], "caution": "Some of these results are doubtful; see the notes after them.", "values": {"magnetic_order": "ferromagnetic", "kind_of_order_is_decided_in_this_method": false, "net_moment_μB_per_formula_unit": 1.0, "magnetisation_T": 0.054, "site_moments_μB": {"Np": 1.01, "O1": -0.04, "O2": -0.05}, "with_spin_orbit": {"sizes_of_spin_moments_μB": {"Np": 0.93}, "net_spin_moment_μB_per_formula_unit": 0.94}, "without_it_on_the_same_k_points": {"sizes_of_spin_moments_μB": {"Np": 1.01}, "net_spin_moment_μB_per_formula_unit": 1.0}, "list_of_orders": [{"order": "spins opposed in none of the Np–Np pairs at 6.24 Å and all at 6.60 Å", "energy_meV_per_magnetic_atom": -0.1}, {"order": "parallel spins", "energy_meV_per_magnetic_atom": 0}, {"order": "spins opposed in half of the Np–Np pairs at 6.24 Å and none at 6.60 Å", "energy_meV_per_magnetic_atom": 0.2}, {"order": "spins opposed in half of the Np–Np pairs at 6.24 Å and all at 6.60 Å", "energy_meV_per_magnetic_atom": 0.2}, {"order": "spins opposed in all of the Np–Np pairs at 6.24 Å and all at 6.60 Å", "energy_meV_per_magnetic_atom": 0.3}]}, "structure": {"cell": {"a": 6.358, "b": 10.729, "c": 6.602, "beta": 107.34}, "sites": [["Tl", "4g", 0, 0.1623, 0], ["Sr", "4h", 0, 0.3368, 0.5], ["Np", "2c", 0, 0, 0.5], ["O", "4i", 0.2131, 0, 0.3029], ["O", "8j", 0.193, 0.141, 0.6657]], "relaxed_in": "r²SCAN", "starting_structure": "a calculated one from the Alexandria database"}, "ground_state": {"method": "r²SCAN", "program": "dft", "energy_above_hull_meV_per_atom": 85}, "notes_on_the_results": {"notes": ["By their coarse meshes of k-points, the list's energies can be several meV off.", "The lowest orders that were compared lie within 1 meV per magnetic atom of each other, so in this method the crystal would order only below about 10 K, if at all, unless other pairs of spins couple more strongly.", "The magnetic order is undecided, since the lowest states are too close to rank with confidence. One of them has opposed spins and no net moment, and the values are for another.", "No state is clearly lower than this one, of those found from seven collinear starts. The list's distances and energies, per Np, are from rougher runs with fewer k-points, on the structure relaxed from parallel spins. With the full k-points, and relaxed only where that promised a gain, the best other state lies 0.1 meV per Np lower. That is so slight that parallel spins are shown by convention. The list leaves out further states, from +0.4 up."]}}